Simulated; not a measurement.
{"conductor": "NiAl (CsCl type)", "boundary": "Σ31 (7-32)[11-2] symmetric tilt boundary", "disorientation_deg": 52.2, "series": ["The resistance of grain boundaries in NiAl (CsCl type): symmetric tilt about [11-2]", "The resistance of the Σ31 (7-32)[11-2] symmetric tilt boundary in cubic conductors"], "method": "Landauer transmission at zero bias between two semi-infinite perfect crystals, from plane-wave PAW DFT in our DFT code, in r²SCAN, PBEsol and LAK (the meta-GGA of Lebeda, Aschebrock and Kümmel), all on one structure. The junction's potential comes from a slab of 264 atoms, with about 15 Å or more of each crystal, k-points that span 57 Å or more, Fermi–Dirac occupations at 300 K and no search for lower electronic states. Each crystal's potential comes from a bulk run of its own. The plane waves fade out smoothly around 480 eV in r²SCAN, 360 eV in PBEsol and 570 eV in LAK. The conductance per area, G, is averaged over the electrons' energies at 300 K, with the atoms at rest, and is summed over 400 inequivalent k-points in r²SCAN, which the program refined. With G₁ and G₂ the perfect crystals' ballistic conductances, the specific resistance is 1/G − (1/G₁ + 1/G₂)/2, a formula that takes the arriving electrons' directions to be randomised. 1 fΩ m² is 10⁻¹⁵ Ω m². In r²SCAN, PBEsol and LAK we left out the program's second self-consistent run, at 300 K and on refined k-points.", "structure_found_by": "The clean boundary is flat, ordered and at 0 K. 5,394 trials on interatomic potentials, ranked by the learned potential PET-MAD, proposed its forms, at the crystal's own composition. r²SCAN relaxed the best in a periodic bicrystal, whose boundaries are about 13 Å apart, and this is the lowest that ended soundly, or the simplest that ties with it. It was then set between two perfect crystals at r²SCAN's lattice, which were held at the offset of that bicrystal's grains, and r²SCAN relaxed the 19 Å between them again, in a slab with about 7 Å or more of each.", "tests": "On 15 ordered grain boundaries in 11 conductors, 25 Å of each crystal in the slab changed the resistance by at most 0.5%. Relaxing a region about 10 Å thicker around each of those boundaries changed its resistance by at most 2%. As a second code, SIESTA with TBtrans repeated 200 of our smaller ordered boundaries in PBEsol, on the same structures and by the same formula. Of those, 95 had a guest, and 183 were drawn at random. It gave no result on 2 more. Our DFT code's whole resistance differed from SIESTA's by a median 1.3%, and by at most 20%.", "lab_check": "We found no usable measurement of the resistance of a boundary or fault in such a compound. On elemental metals' clean boundaries this method missed its lab check, as in earlier studies, since real polycrystals resisted up to several times as much.", "doubts": ["Some of these results are doubtful; see the notes after them."], "results": {"r²SCAN": {"specific_resistance_fOhm_m2": 0.534, "conductance_per_fOhm_m2": 0.6613, "perfect_crystal's_ballistic_conductance_per_fOhm_m2": 1.02, "percent_of_channels_reflected": 35.3, "program's_estimate_of_the_k_sum's_error_in_the_conductance_percent": 0.6}, "PBEsol": {"specific_resistance_fOhm_m2": 0.508, "conductance_per_fOhm_m2": 0.6747, "perfect_crystal's_ballistic_conductance_per_fOhm_m2": 1.03, "percent_of_channels_reflected": 34.3, "program's_estimate_of_the_k_sum's_error_in_the_conductance_percent": 0.6}, "LAK": {"specific_resistance_fOhm_m2": 0.576, "conductance_per_fOhm_m2": 0.6429, "perfect_crystal's_ballistic_conductance_per_fOhm_m2": 1.02, "percent_of_channels_reflected": 37.0, "program's_estimate_of_the_k_sum's_error_in_the_conductance_percent": 0.6}}, "range_across_methods_as_percent_of_their_mean": 12.7, "resistivity_that_one_such_boundary_across_a_line_every_10_nm_would_add_uOhm_cm": {"r²SCAN": 5.34, "PBEsol": 5.08, "LAK": 5.76}, "copper_calculated_likewise": {"boundary": "Σ5 (210)[001] symmetric tilt boundary", "specific_resistance_fOhm_m2": {"r²SCAN": 0.142, "PBEsol": 0.14, "LAK": 0.146}, "this_boundary's_over_that": {"r²SCAN": 3.8, "PBEsol": 3.6, "LAK": 3.9}}, "the_boundary": {"about": "In r²SCAN, for the clean boundary in the periodic bicrystal. A bond joins unlike atoms within 3.1 Å. An atom is disturbed if its neighbours lie, as a root mean square, over a tenth of the shortest bond from their places in either grain.", "lattice_constants_A": [2.864, 2.864, 2.864], "energy_J_m2": 1.281, "excess_volume_A3_per_A2": 0.34, "repeat's_area_A2": 64.6, "the_boundary's_plane_is": "a glide plane", "disturbed_atoms_per_nm2": 49.6, "net_bonds_missing_per_nm2": 18.6, "shortest_distances_A": {"bicrystal": {"Al–Al": 2.73, "Al–Ni": 2.27, "Ni–Ni": 2.37}, "bulk": {"Al–Al": 2.86, "Al–Ni": 2.48, "Ni–Ni": 2.86}}}, "its_electrons": {"method": "r²SCAN", "percent_reflected_at_0.15_eV_below_the_Fermi_level_at_it_and_0.15_eV_above": [38, 35, 35], "least_and_most_Bader_charge_e": {"between_the_crystals": {"Al": [1.65, 1.98], "Ni": [-2.17, -1.31]}, "in_the_lower_crystal": {"Al": 1.93, "Ni": -1.94}}}, "structure": {"repeat_in_the_plane_A": [[7.0148, 0.0, 0.0], [2.3383, 9.2057, 0.0]], "lower_crystal": {"fills_the_heights_below_A": 3.443, "vectors_A": [[-7.0148, 0.0, 0.0], [-2.3383, -9.2057, 0.0], [1.1691, -3.8605, 0.3637]], "atoms_A": [["Ni", 4.677, 8.835, 6.171], ["Al", 4.677, 11.062, 7.262]]}, "atoms_between_A": [["Al", 2.336, 3.64, 3.632], ["Ni", 3.502, 8.245, 3.621], ["Al", 5.845, 8.982, 3.988], ["Ni", 4.678, 4.376, 3.98], ["Al", 7.024, 5.12, 4.349], ["Ni", 5.842, 0.522, 4.36], ["Al", 1.165, 1.266, 4.723], ["Ni", 2.344, 5.87, 4.723], ["Al", 4.684, 6.611, 5.062], ["Ni", 3.506, 1.997, 5.07], ["Al", 5.847, 2.752, 5.453], ["Ni", 7.018, 7.35, 5.441], ["Al", 2.33, 8.103, 5.815], ["Ni", 1.181, 3.497, 5.834], ["Al", 3.521, 4.219, 6.165], ["Ni", 4.678, 8.832, 6.164], ["Ni", 5.867, 4.997, 6.517], ["Al", 4.677, 0.37, 6.54], ["Al", 8.188, 5.728, 6.906], ["Ni", 7.006, 1.13, 6.92], ["Ni", 3.526, 6.463, 7.213], ["Al", 2.346, 1.842, 7.26], ["Al", 5.859, 7.211, 7.63], ["Ni", 4.685, 2.571, 7.653], ["Al", 7.001, 3.37, 8.001], ["Ni", 8.177, 7.973, 8.04], ["Ni", 2.349, 4.052, 8.338], ["Al", 3.502, 8.678, 8.334], ["Al", 4.724, 4.822, 8.645], ["Ni", 3.513, 0.196, 8.73], ["Ni", 7.015, 5.616, 9.121], ["Al", 5.806, 0.958, 9.15], ["Al", 2.359, 6.317, 9.356], ["Ni", 1.099, 1.712, 9.383], ["Ni", 4.692, 7.036, 9.801], ["Al", 3.485, 2.446, 9.864], ["Ni", 5.83, 3.205, 10.235], ["Al", 7.031, 7.876, 10.311], ["Ni", 2.403, 8.464, 10.523], ["Al", 1.196, 3.88, 10.542], ["Ni", 3.581, 4.74, 10.659], ["Al", 2.322, 0.123, 10.789], ["Al", 5.869, 5.464, 11.341], ["Ni", 8.206, 6.124, 11.426], ["Ni", 4.469, 0.91, 11.515], ["Al", 6.905, 1.485, 11.617], ["Al", 3.447, 6.66, 12.156], ["Al", 4.631, 3.289, 12.429], ["Ni", 2.391, 4.351, 12.674], ["Ni", 7.034, 3.76, 12.69], ["Ni", 8.203, 8.362, 12.721], ["Ni", 3.56, 8.954, 12.738], ["Al", 5.801, 7.892, 12.983], ["Al", 2.278, 2.058, 13.256], ["Al", 8.075, 6.088, 13.795], ["Ni", 5.638, 5.512, 13.897], ["Ni", 7.036, 1.521, 13.986], ["Al", 4.7, 0.861, 14.07], ["Al", 3.491, 4.725, 14.623], ["Ni", 2.412, 0.137, 14.753], ["Al", 2.365, 8.482, 14.87], ["Ni", 1.234, 3.861, 14.889], ["Al", 5.862, 3.273, 15.1], ["Ni", 6.999, 7.807, 15.177], ["Al", 4.654, 7.049, 15.548], ["Ni", 3.522, 2.433, 15.611], ["Ni", 2.268, 6.315, 16.029], ["Al", 1.19, 1.714, 16.056], ["Al", 6.975, 5.561, 16.261], ["Ni", 5.846, 1.013, 16.291], ["Ni", 4.682, 4.799, 16.682], ["Al", 3.555, 0.22, 16.767], ["Al", 2.333, 4.075, 17.078], ["Ni", 3.518, 8.655, 17.074], ["Ni", 7.008, 3.37, 17.372], ["Al", 8.171, 7.973, 17.411], ["Ni", 5.854, 7.174, 17.759], ["Al", 4.69, 2.608, 17.782], ["Al", 3.515, 6.445, 18.152], ["Ni", 2.357, 1.861, 18.199], ["Ni", 8.175, 5.733, 18.491], ["Al", 7.019, 1.125, 18.506], ["Al", 5.846, 4.973, 18.872], ["Ni", 4.698, 0.395, 18.895], ["Al", 4.69, 8.822, 19.247], ["Ni", 3.509, 4.229, 19.248], ["Al", 1.161, 3.5, 19.597], ["Ni", 2.35, 8.1, 19.578], ["Al", 7.016, 7.355, 19.959], ["Ni", 5.849, 2.747, 19.97], ["Al", 3.515, 2.008, 20.35], ["Ni", 4.676, 6.6, 20.342], ["Al", 2.334, 5.869, 20.689], ["Ni", 1.175, 1.267, 20.689], ["Al", 5.855, 0.518, 21.063], ["Ni", 7.011, 5.125, 21.052], ["Al", 4.676, 4.379, 21.424], ["Ni", 5.847, 8.978, 21.432], ["Al", 3.505, 8.243, 21.78], ["Ni", 2.333, 3.642, 21.791]], "upper_crystal": {"fills_the_heights_above_A": 21.968, "vectors_A": [[7.0148, 0.0, 0.0], [2.3383, 9.2057, 0.0], [-1.1691, 3.8605, 0.3637]], "atoms_A": [["Ni", 4.677, 0.371, 18.877], ["Al", 4.677, -1.856, 19.968]]}}, "notes_on_the_results": {"doubts": ["Few or none of the search's random starts led straight to this form, so a lower one may well exist."]}, "run_times": ["r²SCAN relaxation between two leads, in our DFT code (176 atoms): 14 s on one H200.", "r²SCAN transmission in our DFT code (264 atoms): 205 s on one H100.", "PBEsol transmission in our DFT code (264 atoms): 188 s on one H100.", "LAK transmission in our DFT code (264 atoms): 225 s on one H100."]}